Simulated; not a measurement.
{"formula": "BaSrYSbO6", "space_group": "P222", "property": "Bader charges", "method": {"name": "r²SCAN, with Bader's analysis of the density", "program": "our DFT code", "known_error": "In our tests on over 100 crystals, our DFT code's and VASP's mean charges of an element differed by 0.01 e in the median, and by about 0.3 e at most, in perchlorates, where our DFT code's match a calculation with all the electrons."}, "notes": ["A Bader charge is not an oxidation state: in a salt it's usually smaller, and in an alloy it also counts how the atoms share the space.", "Our own script averages the atoms' charges, and gives any maximum of the density on a bond between two like atoms of a non-metal or metalloid to those atoms.", "The values leave out spin–orbit coupling.", "The remaining notes are on the crystal's structure and ground state.", "The gap in r²SCAN is typically 20 to 30% too narrow, by our tests."], "caution": "The crystal's structure or ground state is in some doubt; see the notes after the results.", "values": {"mean_charges_e": {"Ba": 1.58, "Sr": 1.64, "Y": 2.22, "Sb": 3.06, "O": -1.41}, "mean_basin_volumes_Å3": {"Ba": 22.4, "Sr": 17.3, "Y": 11.8, "Sb": 8.7, "O": 14.3}}, "structure": {"cell": {"a": 8.356, "b": 8.343, "c": 8.365}, "sites": [["Ba", "1a", 0, 0, 0], ["Ba", "1b", 0.5, 0, 0], ["Ba", "1c", 0, 0.5, 0], ["Ba", "1h", 0.5, 0.5, 0.5], ["Sr", "1d", 0, 0, 0.5], ["Sr", "1e", 0.5, 0.5, 0], ["Sr", "1f", 0.5, 0, 0.5], ["Sr", "1g", 0, 0.5, 0.5], ["Y", "4u", 0.2502, 0.2504, 0.7484], ["Sb", "4u", 0.2499, 0.2508, 0.2529], ["O", "4u", 0.0138, 0.2753, 0.2405], ["O", "4u", 0.2313, 0.2794, 0.4872], ["O", "4u", 0.2232, 0.0146, 0.278], ["O", "4u", 0.2622, 0.2293, 0.0154], ["O", "4u", 0.2816, 0.4857, 0.225], ["O", "4u", 0.4855, 0.2208, 0.2725]], "relaxed_in": "r²SCAN", "starting_structure": "a calculated one from the Materials Project"}, "ground_state": {"method": "r²SCAN", "program": "our DFT code", "energy_above_hull_meV_per_atom": 15, "magnetic_order": "none"}, "notes_on_the_results": {"notes": ["The remaining notes are on the crystal's structure and ground state.", "Learned potentials relaxed some other structures of this formula and put them higher, and DFT didn't calculate them, so one may still be lower."]}, "run_times": {"this_property": ["Our DFT code, r²SCAN single point with Bader charges (40 atoms, 96 k-points): 25 s on 16 vCPUs (AMD EPYC)."]}}